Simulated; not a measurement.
{"formula": "Rb2CdCl4", "space_group": "I4/mmm", "property": "point defect", "of": {"defect": "Ag on Cd's site"}, "method": {"name": "HSE06 supercell at one k-point, with the atoms held where r²SCAN+rVV10 left them after a search in PBEsol, and corrected for its size", "program": "VASP 6.6.1, with our DFT code for the band gap and the permittivities, and pydefect 0.10.1 for the correction"}, "notes": ["Charges from +3 to −3 were calculated, in a supercell of 56 atoms whose images lie 10.3 Å apart. There, at one mean-value k-point, away from Γ, VASP relaxed 21 defect structures with PBEsol, and then, with r²SCAN+rVV10, the best at each charge that the defect held. A relaxation stops, often at its first step in the second functional, once it is predicted to gain under 4 meV more in the first or 8 meV in the second, and that gain is counted. One that runs out of steps may have up to 50 meV left. The size correction (after Kumagai and Oba) uses a static permittivity of 5.1 to 11.2 by axis.", "VASP then ran HSE06 on five of the defect's structures and on the perfect cell, with the atoms held. Those are the states that were stable in r²SCAN or might become so, with any other spin that lay lowest in PBEsol but that neither of the two could hold, and the hybrid hasn't tested any other charge. The valence-band top is the perfect cell's highest level, moved by r²SCAN's step from its k-point to the true top, and the gap of 4.6 eV is HSE06's by our DFT code.", "The remaining notes are on the crystal's structure and ground state.", "The gap of a halide in r²SCAN+rVV10 is typically 25 to 35% too narrow, by our tests."], "caution": "Some of these results are doubtful; see the notes after them.", "values": {"stable_charges": null, "transition_levels": null}, "structure": {"cell": {"a": 5.17, "c": 16.116}, "sites": [["Rb", "4e", 0, 0, 0.3605], ["Cd", "2a", 0, 0, 0], ["Cl", "4c", 0, 0.5, 0], ["Cl", "4e", 0, 0, 0.1613]], "relaxed_in": "r²SCAN+rVV10", "starting_structure": "a calculated one from the Materials Project"}, "ground_state": {"method": "r²SCAN+rVV10", "program": "our DFT code", "energy_above_hull_meV_per_atom": 16, "magnetic_order": "none"}, "notes_on_the_results": {"notes": ["Its levels in HSE06 aren't settled, since not every run finished soundly.", "Counting from the valence-band top, the study from r²SCAN+rVV10's energies, in the same gap, has (+1/0) at 0.83 eV; (0/−1) at 1.88 eV.", "These further numbers aren't settled. By HSE06's own states, at +1, 0 and −1, (+1/0) lies 0.64 eV above the valence-band top, and (0/−1) lies 1.66 eV above the valence-band top.", "The remaining notes are on the crystal's structure and ground state.", "Learned potentials relaxed some other structures of this formula and put them higher, and DFT didn't calculate them, so one may still be lower."], "on_the_method": {"known_error": "Only two deep acceptors' levels were checked, which were 0.06 and 0.13 eV deeper than measured."}}, "run_times": {"this_property": ["Our DFT code, r²SCAN single point, 2 runs (7 atoms): 6 s (75 k-points) and 11 s (200 k-points) on 4 vCPUs (AMD EPYC).", "Our DFT code, r²SCAN single point with band energies, 2 runs (7 atoms, 75 k-points): 8 s (bands at 14 k-points) and 11 s (bands at 50 k-points) on 4 vCPUs (AMD EPYC).", "Our DFT code, HSE06 single point with band energies (7 atoms, 32 k-points, bands at 2 k-points): 21 s on 16 vCPUs (AMD EPYC).", "Our DFT code, r²SCAN single point with band energies (7 atoms, 147 k-points, bands at 4 k-points): 11 s on 4 vCPUs (AMD EPYC).", "Our DFT code, r²SCAN DFPT Γ-point phonons, permittivity and Born charges with their ground state (7 atoms, 75 k-points, further k-points of its own for the field's response): 26 s on 16 vCPUs (AMD EPYC).", "pydefect, finite-size charge corrections, 25 runs: 2 to 3 s each on 4 vCPUs (AMD EPYC), summing to 52 s.", "Its runs, timed or not, include those on the perfect crystal, and the semilocal search for the defect's structures."]}}